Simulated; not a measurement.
{"material": "amorphous Ge₃₃Te₃₅Se₃₂", "nominal_atomic_percent": {"Ge": 33.0, "Se": 32.0, "Te": 35.0}, "how_its_cells_were_made": "A learned potential (a NEP) cooled 6 melts of about 100 atoms (starting temperature 1200 K) at 0.7 K/ps, under 0.3 GPa, and another, PET-MAD, annealed them. VASP, in r²SCAN+rVV10 without spin, then relaxed each glass's atoms and volume at 0 K. The melts were cooled under a load, which was chosen to bring six trial glasses near their measured densities. So fast a quench leaves more disorder than a real glass has, and the composition may really crystallise or unmix.", "cell": "Number 6 of 6. One cell's values scatter about the glass's.", "atoms_in_the_cell": {"Ge": 33, "Se": 32, "Te": 35}, "structure": {"method": "A learned potential's quench, last relaxed in r²SCAN+rVV10 by our DFT code.", "cubic_cell_side_angstrom": 14.847, "positions_angstrom": {"Ge": [[2.43, 8.47, 11.75], [2.9, 3.06, 3.88], [11.06, 3.96, 2.06], [0.17, 7.52, 12.47], [5.65, 3.03, 13.32], [6.15, 12.86, 3.4], [14.37, 11.51, 0.42], [1.13, 14.55, 10.37], [12.51, 13.68, 2.37], [12.35, 10.37, 1.34], [5.58, 1.39, 2.02], [14.32, 2.36, 2.29], [5.85, 10.32, 11.36], [7.53, 2.72, 7.21], [12.13, 1.21, 2.34], [3.74, 12.08, 6.34], [8.65, 11.73, 9.57], [6.19, 7.84, 4.78], [5.63, 6.81, 12.42], [0.12, 11.0, 3.81], [9.56, 14.41, 7.46], [12.82, 5.33, 14.56], [12.95, 5.05, 10.65], [4.37, 13.62, 9.64], [9.23, 5.64, 6.76], [11.23, 2.82, 8.27], [5.56, 9.54, 2.33], [14.35, 9.36, 9.35], [12.47, 6.2, 8.49], [2.52, 2.58, 0.34], [9.48, 11.31, 12.76], [13.27, 12.54, 11.89], [4.99, 5.64, 6.76]], "Se": [[8.1, 3.98, 5.31], [11.97, 4.55, 6.77], [2.93, 4.34, 1.9], [7.38, 12.2, 11.87], [4.72, 9.73, 4.58], [10.25, 10.22, 10.87], [11.52, 0.84, 7.02], [13.2, 8.31, 11.12], [6.08, 11.61, 1.32], [3.24, 14.28, 7.6], [1.43, 11.08, 1.79], [0.03, 11.09, 12.97], [2.96, 13.56, 11.55], [14.08, 13.84, 0.58], [6.13, 0.41, 10.01], [14.18, 7.59, 14.68], [3.67, 6.53, 11.11], [8.97, 9.88, 14.56], [5.13, 5.77, 4.37], [14.18, 14.74, 11.89], [7.43, 0.4, 6.74], [9.84, 13.91, 9.74], [7.56, 8.32, 2.91], [5.07, 2.18, 4.23], [11.32, 2.24, 0.35], [0.21, 2.31, 14.83], [7.36, 14.75, 2.56], [6.68, 3.02, 0.66], [3.32, 3.5, 13.15], [6.84, 4.72, 12.1], [7.14, 8.31, 11.25], [12.85, 2.67, 10.04]], "Te": [[3.6, 0.27, 0.81], [10.5, 2.31, 4.01], [2.62, 6.48, 7.35], [13.13, 9.16, 3.5], [10.48, 6.23, 1.03], [0.07, 2.92, 8.06], [10.5, 12.1, 1.94], [11.05, 5.53, 12.27], [0.5, 5.07, 11.63], [10.15, 7.31, 4.84], [10.23, 7.39, 9.16], [14.0, 7.88, 7.22], [5.23, 11.17, 8.92], [6.79, 7.5, 7.3], [1.08, 1.23, 4.0], [11.35, 8.91, 14.28], [0.6, 13.13, 8.27], [8.95, 3.34, 9.33], [2.04, 9.83, 9.57], [3.65, 13.25, 3.97], [13.79, 13.21, 4.58], [7.45, 11.58, 5.32], [1.56, 4.37, 5.85], [3.68, 8.05, 1.24], [13.06, 11.79, 9.28], [9.97, 12.68, 5.55], [1.86, 2.18, 10.0], [13.56, 4.77, 2.75], [6.47, 0.7, 12.52], [4.02, 9.98, 13.21], [5.6, 6.49, 0.15], [5.12, 3.35, 7.94], [10.16, 9.13, 6.98], [11.16, 13.22, 13.26], [1.42, 10.54, 5.99]]}}, "density": {"method": "The volume that VASP's r²SCAN+rVV10 gave after the learned potential's quench.", "known_error": "It was about 4% under the measured density in 32 chalcogenide glasses and films.", "g_per_cm3": 4.76}, "thermal_conductivity": {"method": "Calculated by the harmonic theory of Allen and Feldman, in r²SCAN+rVV10 without spin, by our plane-wave PAW DFT code. That relaxed the cell's atoms again at its volume, to 0.003 eV/Å, and found its force constants by perturbation theory, at 300 eV and Γ. They were interpolated to 4×4×4 wavevectors, with the long-ranged forces of the Born charges. A mode's diffusivity sums its couplings to the others by the heat flux, and we gave that sum's delta function a Gaussian's standard deviation of 0.34 meV, which is four spacings of the lower half of the modes. The modes have Bose–Einstein statistics, and the structure is frozen at every temperature. Anharmonicity, the long free paths of sound waves, any electrons' heat and a film's interfaces are left out.", "known_error": "It usually reads low, and it failed its check on changes. For about 35 chalcogenide glasses and films at room temperature, it gave a median of about 0.75 of the measured value, and 0.6 to 1.15 for eight in ten. Most bulk selenides read about 0.7, as did Ge₂Sb₂Te₅, the best-measured film, while one laboratory's films and two Te-rich glasses mostly read high. It followed the changes among bulk Ge–Ga–Se glasses, but among like tellurides it did worse than assuming none. Other temperatures are unchecked, and many such glasses soften or crystallise below 600 K.", "at_300_k_w_per_m_k": 0.127, "along_x_y_and_z_at_300_k_w_per_m_k": [0.117, 0.143, 0.121], "by_temperature_w_per_m_k": {"100 K": 0.116, "150 K": 0.122, "200 K": 0.125, "250 K": 0.126, "300 K": 0.127, "400 K": 0.128, "500 K": 0.128, "600 K": 0.128}}, "dielectric_response": {"method": "Perturbation theory in r²SCAN+rVV10 by our DFT code, on one shifted k-point, with the ions' part from the harmonic modes at Γ. One soft mode can dominate that part in a cell.", "known_error": "These weren't checked against measurements, and defect levels in a quenched cell's gap can inflate them. In 99 chalcogenide cells the electronic constant was a median 6% above that of a method in VASP, and the static one 9%. In this cell, the program warned that the k-points may be too few for this response.", "electronic_dielectric_constant": 9.59, "static_dielectric_constant": 14.8, "mean_born_charges_e": {"Ge": 2.14, "Se": -1.58, "Te": -0.57}}, "run_times": ["r²SCAN+rVV10 relaxation, perturbation theory with a field and Allen–Feldman sums in our DFT code (100 atoms): 2,520 s on 16 vCPUs (AMD EPYC)."]}